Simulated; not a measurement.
{"formula": "Ca6Se5S", "space_group": "C2/m", "property": "surface energy and band edges", "of": {"face": "(1 0 -1)", "termination": "Ca6Se5S, with Ca6Se5S at 2.94 Å beneath it as cut"}, "method": {"name": "r²SCAN+rVV10 on a slab, with HSE06 for the band edges that are marked so", "program": "dft", "known_error": "In our tests on ten faces, ionisation energies were on average 0.4 eV off in HSE06 and 0.8 in r²SCAN, and up to 1.1 and 1.7 too low (MgO), and seven faces' affinities 0.3 and 0.4 eV off on average, and up to 0.9 and 1.2; the surface energy is untested."}, "notes": ["The cut breaks 9.7 Ca–Se (2.93 to 2.98 Å) and 1.9 Ca–S (2.89 Å) bonds per nm², for the two new faces together.", "The slab is bare and stoichiometric. A learned potential (PET-OMat) chose its cut and starting positions, from which r²SCAN+rVV10 relaxed it, with its middle held. A reconstruction may have been missed.", "The remaining notes are on the crystal's structure and ground state.", "The gap in r²SCAN+rVV10 is typically 20 to 30% too narrow, by our tests."], "structure": {"cell": {"a": 7.19, "b": 12.452, "c": 7.188, "beta": 109.48}, "sites": [["Ca", "4i", 0.2551, 0, 0.7468], ["Ca", "8j", 0.246, 0.3364, 0.7471], ["Se", "2a", 0, 0, 0], ["Se", "4g", 0, 0.3324, 0], ["Se", "4h", 0, 0.1667, 0.5], ["S", "2d", 0, 0.5, 0.5]], "relaxed_in": "r²SCAN+rVV10", "starting_structure": "a calculated one from the Alexandria database", "slab": {"atoms": 72, "thickness_A": 17.6, "surface_cell": {"a": 8.3, "b": 12.45, "gamma": 90.0}}}, "values": {"surface_energy_J_per_m2": 0.57, "ionisation_energy_eV": 4.96, "electron_affinity_eV": 2.48, "ionisation_energy_hse06_eV": 5.21, "electron_affinity_hse06_eV": 2.2, "gap_at_face_eV": 2.47, "tensile_surface_stress_averaged_over_directions_N_per_m": 1.0, "outer_atoms_move_out_from_slab_middle_A": {"Ca": -0.08, "Se": 0.06, "S": -0.05}}, "ground_state": {"method": "r²SCAN+rVV10", "program": "dft", "energy_above_hull_meV_per_atom": 5, "magnetic_order": "none"}, "run_times": {"this_property": ["The learned potential PET-OMat, first guess at the structure, which DFT may not use (12 atoms): 13 s on 4 vCPUs (AMD EPYC).", "The learned potential PET-OMat, screening and relaxations of candidate slabs, 3 runs (at most 128 atoms): from 27 s (1 face) to 3.9 min (17 faces) on 16 vCPUs, summing to 4.8 min.", "r²SCAN+rVV10 relaxation in a fixed cell, 6 runs (cell with vacuum): from 26 s (24 atoms, 9 k-points, 4 steps) to 1.7 min (72 atoms, 4 k-points, 4 steps) on 16 vCPUs (Intel Xeon), summing to 5.4 min.", "r²SCAN+rVV10 single point, 6 runs (cell with vacuum): from 19 s (36 atoms, 9 k-points) to 90 s (72 atoms, 6 k-points) on 16 vCPUs (Intel Xeon), summing to 4.6 min.", "r²SCAN+rVV10 single point, 6 runs: from 19 s (12 atoms, 54 k-points) to 54 s (48 atoms, 2 k-points, cell with vacuum) on 4 vCPUs (Intel Xeon), summing to 3.2 min.", "r²SCAN+rVV10 single point with band energies, 3 runs (cell with vacuum): from 41 s (36 atoms, 9 k-points, bands at 20 k-points) to 3.9 min (72 atoms, 6 k-points, bands at 14 k-points) on 16 vCPUs (Intel Xeon), summing to 7.2 min.", "r²SCAN+rVV10 single point with band energies, 2 runs (12 atoms, bands at 1 k-point): 12 s (3×3×3 k-mesh) and 16 s (36 k-points) on 4 vCPUs (Intel Xeon).", "HSE06 single point with band energies (12 atoms, 36 k-points, bands at 2 k-points): 37 s on 16 vCPUs (AMD EPYC).", "HSE06 single point, 3 runs (cell with vacuum): from 44 s (24 atoms, 4 k-points) to 3.4 min (48 atoms, 4 k-points) on 16 vCPUs (Intel Xeon), summing to 5.7 min.", "Together these used 7.8 vCPU-hours.", "These runs were for 3 cuts of its faces together."]}}